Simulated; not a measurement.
{"formula": "La3TeS2", "space_group": "P-3m1", "property": "plasma frequency and Fermi velocity", "method": {"name": "r²SCAN+rVV10", "program": "The DFT code and BoltzTraP2 26.3.1", "known_error": "In our tests on 28 metals, its plasma frequencies missed the measured ones by 13% in the median and were mostly too high, most of all in the magnets Fe and FeSn, at 1.7 and 2.6 times the measured."}, "notes": ["BoltzTraP2 interpolated the bands from 362 irreducible k-points. The sums over the Fermi surface are at 300 K, without spin–orbit coupling. The plasma frequency is Drude's, unscreened. All electrons are taken to have one mean free path λ, which isn't calculated. Correlations that make electrons heavier are left out."], "values": {"plasma_frequency_eV": 3.69, "rms_fermi_velocity_1e5_m_per_s": 5.23, "resistivity_times_mean_free_path_1e-16_ohm_m2": 19.9}, "structure": {"cell": {"a": 4.273, "c": 10.578}, "sites": [["La", "1a", 0, 0, 0], ["La", "2d", "1/3", "2/3", 0.3025], ["Te", "1b", 0, 0, 0.5], ["S", "2d", "1/3", "2/3", 0.8458]], "relaxed_in": "r²SCAN+rVV10", "starting_structure": "a calculated one from the Open Quantum Materials Database"}, "ground_state": {"method": "r²SCAN+rVV10", "program": "dft", "energy_above_hull_meV_per_atom": 18, "magnetic_order": "none"}, "notes_on_the_results": {"notes": ["On their own k-mesh, these sums have 0.53 states per eV and atom at the Fermi level.", "The resistivity times λ is 19.6 × 10⁻¹⁶ Ω m² in the ab plane and 20.5 along c, with a harmonic mean of 19.9."]}, "run_times": {"this_property": ["r²SCAN+rVV10 single point with band energies, 2 runs (6 atoms, 243 k-points): 15 s (bands at 68 k-points) and 15 s (bands at 119 k-points) on 4 vCPUs (AMD EPYC).", "r²SCAN+rVV10 single point with band energies, 3 runs (6 atoms, 243 k-points): from 11 s (bands at 362 k-points) to 15 s (bands at 320 k-points) on 16 vCPUs (AMD EPYC), summing to 38 s.", "BoltzTraP2, band interpolation and Boltzmann transport, 3 runs (6 atoms, 4 bands): from 4 s (68 irreducible k-points) to 4 s (362 irreducible k-points) on 4 vCPUs (AMD EPYC), summing to 12 s.", "Together these used 13 vCPU-minutes."]}}